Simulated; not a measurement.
{"formula": "PtBe5", "space_group": "F-43m", "property": "piezoelectric response", "method": {"name": "r²SCAN, from the Berry phases and stresses of strained cells, the Born charges and the vibrations at Γ, at 0 K", "program": "dft", "known_error": "In our tests of r²SCAN on three crystals like wurtzite, d₃₃ was 2 to 20% from the measured one, and a soft crystal's coefficients, or those whose electrons' and atoms' parts largely cancel, can be much further off."}, "notes": ["The coefficients are the independent ones of one domain, in Voigt's notation, with x along a and y in the plane of a and b. e is for a held strain, and d for a free crystal. Both change sign in the inverted crystal.", "The values leave out spin–orbit coupling.", "The remaining notes are on the crystal's structure and ground state.", "In an intermetallic compound, boride, carbide or silicide of a transition metal, the gap in r²SCAN can be too wide as well as too narrow."], "caution": "Some of these results are doubtful; see the notes after them.", "structure": {"cell": {"a": 5.961}, "sites": [["Pt", "4a", 0, 0, 0], ["Be", "4c", 0.25, 0.25, 0.25], ["Be", "16e", 0.6245, 0.6245, 0.6245]], "relaxed_in": "r²SCAN", "starting_structure": "a calculated one from the Materials Project"}, "values": {"largest_longitudinal_e_C_per_m2": 0.2, "largest_longitudinal_d_pC_per_N": 0.6, "largest_shear_d_pC_per_N": 1.0, "size_of_hydrostatic_d_pC_per_N": 0.0, "largest_longitudinal_g_mV_m_per_N": 2.1, "largest_thickness_coupling_k2_percent": 0.0, "largest_shear_thickness_coupling_k2_percent": 0.1, "largest_clamped_film_e31f_C_per_m2": 0.17, "largest_harvesting_figure_GPa": 0.11, "e_C_per_m2": {"e14": 0.17}, "d_pC_per_N": {"d14": 1.0}, "elastic_constants_GPa": {"C11": 418, "C12": 52.1, "C44": 170}}, "ground_state": {"method": "r²SCAN", "program": "dft", "energy_above_hull_meV_per_atom": 0, "magnetic_order": "none"}, "notes_on_the_results": {"notes": ["Those differ slightly, which adds to the error of any difference between the runs, and can by itself fail a check.", "The longitudinal e is largest in size along [111], at +0.20 C/m². Of that, −0.08 comes from the electrons with the atoms held, and +0.28 from the atoms' shifts, to which the vibration at 282 cm⁻¹ (83% Be and 17% Pt, by kinetic energy) gives +0.34.", "A plate's most nearly longitudinal thickness vibration has a coupling k² of under 0.1%, however the plate is cut. A shear thickness vibration's k² is up to 0.1%, with the normal along [110]. Its motion is along (x, y, z) = (0.00, 0.00, 1.00), with an e of 0.17 C/m² in size and a stiffness at zero field of 170 GPa. The static permittivity along that normal is 31.3.", "In a film that its substrate holds in the plane, the transverse coefficient e₃₁,f, which is the charge on its faces for a stretch in the plane, is up to 0.17 C/m² in size, with the film's normal along [001]. With that normal, e₃₁,f is −0.17 C/m² for a stretch along (x, y, z) = (0.71, −0.71, 0.00), against +0.17 for one across that. Of the −0.17, +0.07 comes from the electrons with the atoms held, and −0.24 from the atoms' shifts, to which the vibration at 282 cm⁻¹ (83% Be and 17% Pt, by kinetic energy) gives −0.30. The harvesting figure e₃₁,f²/ε is up to 0.11 GPa, with the normal along (x, y, z) = (0.17, 0.17, 0.97), where the film's relative permittivity is 31.3.", "In size, the largest longitudinal d is 0.6 pC/N, along [111]. The largest voltage coefficient g of a plate with electrodes on its faces, which is d over the free crystal's permittivity, both along its normal, is 2.1 mV m/N, along [111]. The largest shear coefficient of any cut is 1.0 pC/N in size, with the field along [001], and the shear in the plane normal to the field. The crystal isn't polar, so an equal pressure on all sides gives no polarisation.", "A run warned that its k-mesh is coarse for the Berry phase, since the states at two neighbouring points overlap by only 0.80. So e and the figures that follow from it may be off, by an amount that we haven't tested."]}, "run_times": {"this_property": ["r²SCAN DFPT Γ-point phonons, permittivity and Born charges with their ground state (6 atoms, 9×9×9 k-mesh, 11×11×11 k-mesh for the density and further k-points of its own for the field's response): 13 s on 16 vCPUs (AMD EPYC).", "r²SCAN single point with Berry-phase polarisation, 2 runs (6 atoms, 11×11×11 k-mesh): 6 to 12 s each on 4 vCPUs (AMD EPYC).", "r²SCAN single point with Berry-phase polarisation (6 atoms, 11×11×11 k-mesh): 24 s on 4 vCPUs (AMD EPYC).", "Together these used 6.3 vCPU-minutes."]}}